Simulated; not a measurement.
{"formula": "Na4Be2SnSi6O18·2H2O", "space_group": "C2/c", "property": "electric field gradients and quadrupole couplings", "method": {"name": "r²SCAN", "program": "dft", "known_error": "In our tests on 74 crystals, 83 quadrupole couplings of various elements lay typically 10% from the measured ones, and within 25% four times in five, though small ones can be far off."}, "notes": ["The gradients are for atoms at rest. Vzz is the tensor's principal value of largest size. A coupling is the size of eQVzz/h, for the isotope's tabulated quadrupole moment Q (Stone, IAEA, INDC(NDS)-0833, 2021). A site's number counts its element's sites in the structure's order.", "Spin–orbit coupling is left out, which can move the gradients at and beside Sn. In our tests it moved some heavy elements' by next to nothing, and Bi's in Bi₂Se₃ by over half.", "Our tests had no ²H. Where water or a CH₃, NH₃ or NH₄ group turns, a measured coupling is an average, and can be far smaller.", "The remaining notes are on the crystal's structure and ground state.", "The gap in r²SCAN is typically 20 to 30% too narrow, by our tests."], "caution": "Some of these results are doubtful; see the notes after them.", "structure": {"cell": {"a": 20.633, "b": 7.417, "c": 12.001, "beta": 117.33}, "sites": [["Na", "8f", 0.0535, 0.2328, 0.2002], ["Na", "8f", 0.243, 0.0592, 0.268], ["Be", "4e", 0, 0.5787, 0.25], ["Be", "4e", 0, 0.8936, 0.25], ["Sn", "4c", 0.25, 0.25, 0], ["H", "8f", 0.1847, 0.1389, 0.4168], ["H", "8f", 0.1881, 0.3447, 0.4015], ["Si", "8f", 0.1021, 0.0574, 0.9994], ["Si", "8f", 0.1041, 0.4645, 0.9939], ["Si", "8f", 0.1173, 0.24, 0.6968], ["O", "8f", 0.0398, 0.454, 0.3693], ["O", "8f", 0.0435, 0.0194, 0.3675], ["O", "8f", 0.0552, 0.2633, 0.7408], ["O", "8f", 0.0837, 0.2637, 0.0271], ["O", "8f", 0.1008, 0.0548, 0.6157], ["O", "8f", 0.1196, 0.4149, 0.6177], ["O", "8f", 0.1816, 0.231, 0.3559], ["O", "8f", 0.1819, 0.4553, 0.9909], ["O", "8f", 0.1858, 0.0528, 0.0203], ["O", "8f", 0.2, 0.2193, 0.8083]], "relaxed_in": "r²SCAN", "starting_structure": "a calculated one from the Materials Project"}, "values": {"sites": {"Na1": {"Vzz_1e21_V_per_m2": -0.89, "asymmetry": 0.19, "Vzz_axis": "towards a neighbouring O", "isotope": "23Na", "quadrupole_coupling_size_MHz": 2.23, "highest_NQR_line_MHz": 1.12}, "Na2": {"Vzz_1e21_V_per_m2": -1.01, "asymmetry": 0.44, "Vzz_axis": "towards a neighbouring O", "isotope": "23Na", "quadrupole_coupling_size_MHz": 2.53, "highest_NQR_line_MHz": 1.3}, "Be1": {"Vzz_1e21_V_per_m2": -0.34, "asymmetry": 0.8, "isotope": "9Be", "quadrupole_coupling_size_MHz": 0.438, "highest_NQR_line_MHz": 0.241}, "Be2": {"Vzz_1e21_V_per_m2": -0.31, "asymmetry": 0.88, "isotope": "9Be", "quadrupole_coupling_size_MHz": 0.402, "highest_NQR_line_MHz": 0.225}, "Sn": {"Vzz_1e21_V_per_m2": -2.05, "asymmetry": 0.26}, "H1": {"Vzz_1e21_V_per_m2": 3.45, "asymmetry": 0.13, "isotope": "2H", "quadrupole_coupling_size_MHz": 0.238, "highest_NQR_line_MHz": 0.186}, "H2": {"Vzz_1e21_V_per_m2": 3.47, "asymmetry": 0.13, "isotope": "2H", "quadrupole_coupling_size_MHz": 0.24, "highest_NQR_line_MHz": 0.187}, "Si1": {"Vzz_1e21_V_per_m2": -3.4, "asymmetry": 0.41}, "Si2": {"Vzz_1e21_V_per_m2": -3.3, "asymmetry": 0.39}, "Si3": {"Vzz_1e21_V_per_m2": -2.17, "asymmetry": 0.53}, "O1": {"Vzz_1e21_V_per_m2": 5.14, "asymmetry": 0.34, "isotope": "17O", "quadrupole_coupling_size_MHz": 3.18, "highest_NQR_line_MHz": 0.933}, "O2": {"Vzz_1e21_V_per_m2": 5.36, "asymmetry": 0.37, "isotope": "17O", "quadrupole_coupling_size_MHz": 3.32, "highest_NQR_line_MHz": 0.971}, "O3": {"Vzz_1e21_V_per_m2": 6.19, "asymmetry": 0.65, "isotope": "17O", "quadrupole_coupling_size_MHz": 3.83, "highest_NQR_line_MHz": 1.07}, "O4": {"Vzz_1e21_V_per_m2": 7.82, "asymmetry": 0.49, "isotope": "17O", "quadrupole_coupling_size_MHz": 4.84, "highest_NQR_line_MHz": 1.39}, "O5": {"Vzz_1e21_V_per_m2": 8.62, "asymmetry": 0.29, "isotope": "17O", "quadrupole_coupling_size_MHz": 5.33, "highest_NQR_line_MHz": 1.58}, "O6": {"Vzz_1e21_V_per_m2": 8.85, "asymmetry": 0.15, "isotope": "17O", "quadrupole_coupling_size_MHz": 5.48, "highest_NQR_line_MHz": 1.64}, "O7": {"Vzz_1e21_V_per_m2": -13.8, "asymmetry": 0.78, "isotope": "17O", "quadrupole_coupling_size_MHz": 8.53, "highest_NQR_line_MHz": 2.34}, "O8": {"Vzz_1e21_V_per_m2": 7.47, "asymmetry": 0.56, "isotope": "17O", "quadrupole_coupling_size_MHz": 4.63, "highest_NQR_line_MHz": 1.32}, "O9": {"Vzz_1e21_V_per_m2": 7.0, "asymmetry": 0.45, "isotope": "17O", "quadrupole_coupling_size_MHz": 4.33, "highest_NQR_line_MHz": 1.25}, "O10": {"Vzz_1e21_V_per_m2": 7.2, "asymmetry": 0.57, "isotope": "17O", "quadrupole_coupling_size_MHz": 4.46, "highest_NQR_line_MHz": 1.27}}}, "ground_state": {"method": "r²SCAN", "program": "dft", "energy_above_hull_meV_per_atom": 0, "magnetic_order": "none"}, "notes_on_the_results": {"notes": ["Where the asymmetry is near 1, Vzz's sign and axis say little."]}, "run_times": {"this_property": ["r²SCAN single point with electric field gradients (74 atoms, 45 k-points): 33 s on 16 vCPUs (AMD EPYC)."]}}